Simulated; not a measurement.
{"material": "amorphous Nb₆₃Si₂₄La₁₃ oxide", "nominal_atomic_percent": {"La": 4.0, "Nb": 19.38, "O": 69.23, "Si": 7.38}, "how_its_cells_were_made": "The learned potential PET-MAD-S 1.6 cooled 6 melts of about 102 atoms (starting temperature 3000 to 3900 K) at 66 to 85 K/ps, with its pressure corrected to DFT's, to 45% of their starting temperature, and then to 300 K in a few ps. VASP, in r²SCAN+rVV10 without spin, then relaxed each glass's atoms and volume at 0 K. Springs kept the hot anions from pairing. So fast a quench leaves more disorder than a real glass has, and the composition may really crystallise or unmix.", "cell": "Number 5 of 6. One cell's values scatter about the glass's.", "atoms_in_the_cell": {"La": 4, "Nb": 20, "O": 72, "Si": 8}, "structure": {"method": "A learned potential's quench, last relaxed in r²SCAN+rVV10 by our DFT code.", "cubic_cell_side_angstrom": 11.468, "positions_angstrom": {"La": [[8.82, 7.71, 7.0], [1.31, 8.24, 3.65], [7.94, 0.05, 4.96], [0.28, 1.8, 7.65]], "Nb": [[1.52, 8.19, 7.06], [11.1, 9.72, 9.15], [4.31, 10.69, 0.79], [3.5, 0.64, 7.09], [11.45, 4.96, 5.47], [8.27, 1.38, 8.95], [11.23, 0.76, 3.2], [3.63, 5.15, 2.42], [7.39, 4.83, 8.76], [2.86, 7.96, 10.14], [5.0, 3.06, 9.42], [2.09, 3.79, 10.77], [10.28, 5.48, 10.21], [1.0, 0.8, 11.24], [2.55, 5.04, 7.31], [4.93, 8.98, 5.23], [0.23, 3.99, 1.96], [8.48, 3.99, 5.38], [7.07, 6.45, 3.7], [2.81, 2.72, 4.73]], "O": [[1.06, 6.76, 5.87], [3.82, 0.18, 2.42], [7.96, 0.7, 7.31], [1.28, 2.01, 4.01], [0.06, 0.35, 1.31], [6.63, 9.74, 9.14], [0.02, 8.1, 1.88], [3.33, 3.38, 3.0], [1.26, 7.41, 11.07], [9.58, 0.04, 3.25], [1.38, 10.91, 3.37], [8.63, 4.54, 10.24], [0.63, 4.79, 10.07], [3.13, 4.12, 8.81], [7.82, 2.42, 4.89], [2.25, 6.69, 8.21], [11.08, 8.38, 7.73], [0.65, 9.49, 5.71], [4.26, 8.61, 8.96], [0.71, 4.4, 7.25], [4.31, 1.55, 8.58], [4.97, 5.52, 1.17], [9.87, 2.21, 8.95], [0.07, 0.1, 9.77], [5.99, 8.52, 6.86], [5.61, 9.38, 1.44], [11.15, 9.43, 11.04], [10.14, 7.07, 11.22], [4.81, 10.67, 7.34], [10.01, 6.1, 8.58], [3.42, 9.56, 3.96], [0.24, 5.09, 3.55], [4.15, 5.49, 6.36], [8.01, 7.52, 4.73], [5.96, 10.37, 4.67], [3.36, 0.58, 4.99], [3.41, 9.03, 0.03], [8.26, 4.95, 3.67], [4.72, 3.12, 5.35], [10.4, 3.37, 5.5], [6.01, 7.39, 11.15], [9.88, 5.87, 5.75], [6.73, 5.16, 5.65], [10.56, 4.7, 0.85], [1.56, 9.07, 8.96], [7.28, 6.55, 8.4], [3.7, 6.25, 10.51], [5.31, 0.17, 11.24], [11.06, 0.44, 5.31], [5.69, 4.06, 8.0], [10.81, 10.96, 7.6], [10.7, 2.54, 2.63], [2.52, 2.32, 6.72], [3.93, 3.27, 11.03], [1.11, 2.64, 0.66], [1.54, 2.21, 9.82], [2.13, 4.4, 5.28], [5.96, 4.86, 10.3], [2.83, 6.59, 3.12], [5.16, 5.15, 3.77], [6.83, 2.44, 9.65], [7.23, 7.35, 2.02], [2.57, 11.42, 11.42], [3.15, 8.64, 6.32], [8.39, 11.41, 10.18], [5.42, 7.57, 4.27], [9.41, 9.79, 5.74], [2.05, 4.79, 1.12], [8.29, 3.91, 7.34], [2.03, 11.38, 7.67], [7.82, 9.16, 0.03], [9.17, 9.17, 9.17]], "Si": [[5.42, 9.36, 8.14], [5.19, 4.67, 5.37], [10.84, 10.47, 6.03], [5.19, 6.01, 11.11], [11.37, 7.99, 0.31], [7.97, 9.84, 10.05], [2.97, 11.1, 3.68], [6.68, 8.33, 0.84]]}}, "density": {"method": "The volume that VASP's r²SCAN+rVV10 gave after the learned potential's quench.", "known_error": "It was 4% from the measured density (root mean square) in 45 oxide glasses and dense films.", "g_per_cm3": 4.17}, "thermal_conductivity": {"method": "Calculated by the harmonic theory of Allen and Feldman, in r²SCAN+rVV10 without spin, by our plane-wave PAW DFT code. That relaxed the cell's atoms again at its volume, to 0.003 eV/Å, and found its force constants by perturbation theory, at 500 eV and Γ. They were interpolated to 4×4×4 wavevectors, with the long-ranged forces of the Born charges. A mode's diffusivity sums its couplings to the others by the heat flux, and we gave that sum's delta function a Gaussian's standard deviation of 1.1 meV, which is four spacings of the lower half of the modes. The modes have Bose–Einstein statistics, and the structure is frozen at every temperature. Anharmonicity, the long free paths of sound waves, any electrons' heat and a film's interfaces are left out.", "known_error": "It usually reads low, and it failed its check on films. For about 55 bulk oxide glasses at room temperature, it gave a median 0.8 of the measured value, and 0.65 to 1.1 for eight in ten. About a quarter of those were measured as diffusivities, which we multiplied by our own heat capacities. For 19 oxide and nitride films the median was 0.8 too, but that range was 0.5 to 1.6, and it predicted the changes between one laboratory's films no better than assuming none. In–Zn and In–Ga–Zn oxides read 0.45 to 0.75, and no oxide of Hf or Zr could be checked. Other temperatures are nearly unchecked, and the cold values can be much lower still, as Si₃N₄'s was at 100 K.", "at_300_k_w_per_m_k": 0.642, "along_x_y_and_z_at_300_k_w_per_m_k": [0.64, 0.646, 0.64], "by_temperature_w_per_m_k": {"100 K": 0.344, "150 K": 0.458, "200 K": 0.538, "250 K": 0.597, "300 K": 0.642, "400 K": 0.703, "500 K": 0.741, "600 K": 0.765}}, "dielectric_response": {"method": "Perturbation theory in r²SCAN+rVV10 by our DFT code, on a shifted 2×2×2 mesh, with the ions' part from the harmonic modes at Γ. One soft mode can dominate that part in a cell.", "known_error": "These weren't themselves checked against measurements. In 356 oxide cells both constants were a median 2% above those of a method in VASP, whose static constant erred by about 25% against measured oxides. That one was 1.6 to 1.8 times too high for five of nine films with much La or Zr, and only 0.4 to 0.6 of the four highest measured constants, those of Nb₂O₅, SrTa₂O₆, LaLuO₃ and a bismuth borate.", "electronic_dielectric_constant": 3.8, "static_dielectric_constant": 15.2, "mean_born_charges_e": {"La": 4.51, "Nb": 5.56, "O": -2.22, "Si": 3.84}}, "run_times": ["r²SCAN+rVV10 relaxation, perturbation theory with a field and Allen–Feldman sums in our DFT code (104 atoms): 575 s on 16 vCPUs (AMD EPYC)."]}